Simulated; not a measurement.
{"title": "Electromigration: the electrons' wind on Al as it jumps into a vacancy of Al3Y", "method": "Plane-wave PAW DFT, at 570 eV with a Fermi–Dirac smearing of 0.1 eV and no spin–orbit coupling, in a cell of 96 sites at the cold lattice. r²SCAN relaxed this named jump's ends, from shaken starts, and its path, by a nudged elastic band of five images that also tried three routes to the side, and searched its start and top for lower electronic states. Other routes through the crystal weren't searched here. On a spline through that band, and with no further relaxation, 9 images (half of them by symmetry) gave self-consistent Hamiltonians on 4×4×4 k-points, which the program projected on s, p and d orbitals on 2×2×2. The highest energy is that of a parabola through the top three. The wind is from our own script, and not from that program. It sets each Hamiltonian into the infinite crystal, solves for the scattered waves at the Fermi level (broadened by 0.06 eV) to all orders, fills them as a current would with one relaxation time for all, and sums their work on the atom and its yielding neighbours. Between images it interpolates the Hamiltonians by a cubic, and takes more points of that wherever the force peaks. PBEsol, RPBE and LAK take the same path, scaled to each one's own volume of the crystal, and start from the same spin state. This is a jump in the bulk, whereas atoms in a thin line mostly move along its boundaries and faces. LAK's energies aren't given.", "our tests": "From cells of 64 sites to ones of 108 or 125, r²SCAN's K changed by 1 to 11% for the own atoms of Al, Cu and Mo, by 9 µΩ·cm (over half of a value near zero) for Rh's, and by 40% for Ni in NiAl. From about 100 sites to twice as many, it changed by 7% for that jump and by 4% for one of Al in CuAl2. Twice as many images changed it by 2% or less for Mn in Cu and Nb in Al3Nb, by 3 and 12 µΩ·cm (17% and nearly all, of values near zero) for Ir in IrAl and Rh in RhSi, and by 6 to 48% for Co in Cu, Rh, Ir, W and Co2Si, whose electronic state seems to switch on the way. A band of 11 images changed it by at most 5% in five crooked jumps, and twice the broadening raised Mo's by 11%. On unrelaxed jumps in PBEsol, a rough second route through the program's own linear response gave the force at the top within about 15% in Cu and Al and 35% in Mo. The single relaxation time is untested, and matters most where electrons and holes nearly cancel.", "lab check": "This method missed its lab check. Against 14 firmly measured effective charges times resistivities, nearly all in noble or simple metals, the main method had the wrong sign in 1 (sodium, whose cold cell distorted), and erred by a factor of 1.7 on average, with a wrong sign counted as tenfold. Against 14 less certain ones it had the wrong sign in 4, and the factor was 3.3. In transition metals its sign was wrong in 3 of 4. Most measurements include the direct force, and laboratories differ severalfold. We found none for Ru, Mo, Rh, Ir, W or a compound.", "host": {"formula": "Al3Y", "structure": "D019", "space group": "P6_3/mmc (194)", "a, b and c in r²SCAN, Å": [6.298, 6.298, 4.569]}, "jump": {"sites": "from the Al site to another", "length, Å": 2.74, "in units of a, b and c": [-0.43, -0.43, 0.0], "its path, in r²SCAN": "With its copies this jump leads only among a few sites, so it carries no matter by itself."}, "result": {"about": "K is the current's work over the whole jump, divided by the jump's length, the charge e and the current density. It's negative where the atom is pushed along the electrons' flow, towards the anode, and K over the metal's resistivity is the wind's part of this jump's effective charge Z*. The field's direct force isn't in it. An element's measured Z* combines all the jumps that carry it through the crystal, and a solute's also has the flow of vacancies around it.", "the wind's coefficient K, in µΩ·cm, for a current along the jump": {"r²SCAN": -86, "PBEsol": -80, "RPBE": -88, "LAK": -92}, "K with the Fermi level 0.05 eV lower and higher, in r²SCAN": [-101, -74], "direction": "As calculated, with the current along the jump, the wind pushes it along the electrons' flow in each method, and their range is 14% of their mean. K's real sign may be the opposite, since this method often had the wrong sign against the few, uncertain measurements in transition metals.", "the size of its mean force at 10 MA/cm², in r²SCAN, eV/µm": 0.086, "the highest energy over the start, with no current, eV": {"r²SCAN": 0.5, "PBEsol": 0.52, "RPBE": 0.47}, "rates": {"about": "The common logarithm of (kT/h) exp(−E/kT), per second, for this jump once the vacancy is there, with the highest energy as E. The prefactor is assumed, so it may be a power of ten or two off. In our tests, larger cells changed such barriers by up to 7%, or by up to about 2.5 powers of ten at 105 °C.", "105 °C": {"r²SCAN": 6.2, "PBEsol": 6.0, "RPBE": 6.6}, "400 °C": {"r²SCAN": 9.4, "PBEsol": 9.3, "RPBE": 9.6}}}, "along the path, in r²SCAN": {"the atom's progress along the jump at each image, Å": [0.03, 0.32, 0.65, 1.01, 1.37, 1.73, 2.08, 2.41, 2.7], "energy at each image, eV": [0.0, 0.08, 0.26, 0.43, 0.5, 0.43, 0.26, 0.08, 0.0], "K in each stretch between images, µΩ·cm": [65, -2, -140, -242, -243, -140, -2, 65], "its nearest atoms in r²SCAN, Å": {"at the start": ["2 Al at 2.74", "1 Al at 2.78", "2 Al at 2.80", "2 Y at 3.09", "1 Y at 3.13", "1 Y at 3.18"], "at the top": ["1 Al at 2.55", "1 Al at 2.57", "1 Al at 2.58", "4 Al at 2.99", "1 Y at 3.04"]}, "the whole defect's resistivity, µΩ·cm per at.%": {"by our script, with Ziman's formula, along the jump": {"at the start": 55.3, "at the middle image": 66.2}, "at the start, as a mean over directions": {"by that formula": 39.4, "by the program's own solver, in r²SCAN": 38.4}}}, "series": ["The electrons' wind on the host atoms in conductors for wiring"], "structures, in r²SCAN": {"crystal": {"primitive vectors, Å": [[0.0, 0.0, 4.5685], [6.2984, 0.0, 0.0], [-3.1492, 5.4545, 0.0]], "atoms, Å": ["Y 0 3.6364 1.1421", "Y 3.1492 1.8182 3.4264", "Al 0 1.5817 3.4264", "Al 1.7794 4.6637 3.4264", "Al -1.7794 4.6637 3.4264", "Al 3.1492 3.8728 1.1421", "Al 1.3698 0.7909 1.1421", "Al 4.9286 0.7909 1.1421"], "supercell, in primitive vectors": [[0, 2, 0], [0, 0, 2], [3, 0, 0]]}, "the jump's two sites, Å": [[0.0, 1.5817, 3.4264], [-1.3698, -0.7909, 3.4264]], "the atom and its nearest at the start, from its first site": ["Al -0.055 -0.008 0", "Al -1.372 -0.804 2.264", "Al -1.372 -0.803 -2.264", "Al 1.337 -2.419 0.001", "Al 1.368 -0.793 -2.281", "Al 1.369 -0.792 2.283", "Y -0.005 2.058 -2.291", "Y -0.005 2.058 2.291", "Y -3.17 0.27 0", "Y 3.115 0.218 0", "Al -1.772 3.08 0", "Al 1.763 3.068 0", "Al -0.013 -3.157 2.261", "Al -0.013 -3.158 -2.264", "Al -3.147 2.297 -2.285", "Al -3.147 2.298 2.284", "Al -0.015 -0.012 4.55", "Al -0.016 -0.013 -4.549", "Al 3.144 2.279 2.292", "Al 3.145 2.28 -2.293"], "the atom and its nearest at the top, from its first site": ["Al -0.565 -1.255 0.001", "Al 1.647 -2.533 0.001", "Al -1.43 -0.756 2.374", "Al -1.43 -0.758 -2.374", "Al 0.012 -3.135 2.254", "Al 1.353 -0.816 2.255", "Al 0.012 -3.135 -2.255", "Al 1.353 -0.817 -2.255", "Y -3.193 0.262 0", "Y 3.139 0.23 -0.001", "Y 0 -5.207 0.001", "Y -0.005 2.031 2.236", "Y -0.005 2.031 -2.237", "Y -3.131 -3.384 2.237", "Y -3.131 -3.383 -2.238", "Al -1.804 3.091 0", "Al -4.949 -2.355 0", "Al -1.375 -2.379 4.566", "Al 0.004 0.009 4.567", "Al 0.004 0.008 -4.566", "Al -1.375 -2.38 -4.566"]}, "run_times": ["r²SCAN relaxation of the perfect crystal (8 atoms): 15 s on 8 vCPUs (AMD EPYC).", "r²SCAN relaxations and nudged elastic band in the DFT code (95 atoms): 2,118 s on 16 vCPUs (Intel Xeon 6975P-C).", "r²SCAN single points along a jump, with their models in local orbitals, in the DFT code (95 atoms): 940 s on 32 vCPUs (AMD EPYC).", "PBEsol stresses of the perfect crystal, for its volume, in the DFT code (8 atoms): 25 s on 8 vCPUs (AMD EPYC).", "PBEsol single points along a jump, with their models in local orbitals, in the DFT code (95 atoms): 771 s on 32 vCPUs (Intel Xeon).", "RPBE stresses of the perfect crystal, for its volume, in the DFT code (8 atoms): 26 s on 8 vCPUs (AMD EPYC).", "RPBE single points along a jump, with their models in local orbitals, in the DFT code (95 atoms): 1,427 s on 32 vCPUs (Intel Xeon).", "LAK stresses of the perfect crystal, for its volume, in the DFT code (8 atoms): 49 s on 8 vCPUs (Intel Xeon).", "LAK single points along a jump, with their models in local orbitals, in the DFT code (95 atoms): 690 s on 32 vCPUs (AMD EPYC).", "r²SCAN residual resistivity in the DFT code (95 atoms): 332 s on 16 vCPUs (AMD EPYC 9755)."]}